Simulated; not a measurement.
{"defect": "interstitial O", "place": "0.6 Å into the orthorhombic Hf₀.₅Zr₀.₅O₂ from interface 1, orthorhombic Hf₀.₅Zr₀.₅O₂(100) under amorphous Al₂O₃", "stack": "orthorhombic Hf₀.₅Zr₀.₅O₂(100) on amorphous Al₂O₃", "series": ["interstitial O in a stack of orthorhombic Hf₀.₅Zr₀.₅O₂(100) on amorphous Al₂O₃, by its depth at interface 1, orthorhombic Hf₀.₅Zr₀.₅O₂(100) under amorphous Al₂O₃"], "model": "The clean cell has 285 atoms and is 11.3 × 11.3 Å in the plane. It repeats 13 Å of orthorhombic Hf₀.₅Zr₀.₅O₂ and 11 Å of amorphous Al₂O₃, with no vacuum. The periodic stack has 13 Å of orthorhombic Hf₀.₅Zr₀.₅O₂(100), at its own lattice, and 11 Å of amorphous Al₂O₃, with two abrupt interfaces and no hydrogen. The crystal's longest axis is normal to the interfaces, so it is polarised along them, and not across them. The glass was melted and quenched between the crystal's faces, with springs to keep the crystal whole, on the learned potential NEP89, and then annealed on the learned potential PET-MAD, while a restraint kept the layers from polarising along the normal. This one was chosen from 8 that r²SCAN relaxed, by their energies, gaps, built-in fields and odd coordinations. It was made with Hf, of which Zr then replaced half, in an ordered pattern. r²SCAN aged it by keeping whichever of 322 local disturbances lowered it, and relaxed its atoms and its period. The disorder of so small a cell leaves a built-in field of about 0.3 V/nm in the orthorhombic Hf₀.₅Zr₀.₅O₂, in r²SCAN. It is one model of many possible local structures.", "method": "Plane-wave PAW DFT in our DFT code, with waves that fade out about a cutoff of 510 eV and end at 561, the one k-point (¼, ¼, ¼) and 0.01 eV of Gaussian smearing. The meta-GGA r²SCAN and the screened hybrid HSE06 each relaxed all the atoms, at a fixed lattice. The learned potential PET-MAD, which knows no charge, relaxed 78 starts near this site and proposed 32 forms. Rough neutral single points, and then the relaxed states' orbitals, suggested which charges could be stable with the Fermi level between about 0.0 and 5.8 eV on HSE06's scale below. No charge past ±4 was tried, nor past ±2 in a cell that differs from the clean one only by an O atom or an added H. r²SCAN relaxed the likeliest forms, and some that were built by rule, with the charge 0, −1 or −2. In each charge that it held, it also relaxed any new form among the lowest two that another learned potential found from those forms and 32 or more distortions. That search had two rounds, whose starts and forms are counted together, repeats included. The second had more and other distortions, and handed up to twice as many forms to r²SCAN. HSE06 relaxed the lowest of them and further starts, with the charge 0, −1 or −2. Each charge's lowest state was then solved again, in every functional, with a free spin and a search for lower electronic states. A charge counts only if it stays at the defect. Its periodic images are removed by this study's own solution of Komsa and Pasquarello's model, with a Gaussian charge and a fitted dipole between layers of calculated permittivity, lined up at the far atoms. As a check, HSE06 relaxed each state again in a cell of twice the area, without that search. A layer's band edges are calculated apart, in the same functional on a k-mesh, and lined up by the potential at its inner atoms. They are the bulk material's, and lack a thin layer's confinement, though a monolayer's are those of the lone sheet. A crystal's have r²SCAN's shift from spin–orbit coupling, which nothing else has, and a glass's lie in the tails of its bands. No energy has vibrations or temperature.", "known_errors": "Against 10 measured levels of dangling bonds at Si and SiC under SiO₂, HSE06 was 0.58 eV off on average (28% of the gap). That failed our check, as it did no better between like cases than predicting no change. On Si its +1/0 levels were on average 0.31 eV too low (28%), and its 0/−1 levels 0.13 eV too high (12%). On SiC those of a C adatom over a second-layer C, which may not be the measured centre, were 2.01 eV too high (62%). Against 46 measured levels of main-group defects in bulk crystals, placed in the middle of such stacks' channels, HSE06 gave a value for 43, and was 0.13 eV off on average (7% of the gap). That missed our marks, but beat predicting no change between like cases. Against 24 measured levels of transition metals placed likewise, HSE06 was 0.18 eV off on average (13% of the gap). That passed our check. Against 9 measured levels in insulators, which are less surely assigned, HSE06 gave a value for 7, and was 0.54 eV off on average (8% of the insulator's calculated gap), mostly too low. That missed our marks, but beat predicting no change between like cases. Against 36 measured valence offsets at insulators, HSE06 was 0.73 eV off on average (36% of their size), mostly too low. That missed our marks, but beat predicting no change between like cases. HSE06's isotropic hyperfine couplings were a median of 22% from 9 measured ones. That missed our marks, but beat predicting no change between like cases. A 4×4 k-mesh moved r²SCAN's formation energies of seven defects by up to 0.03 eV (about 1%) in a stack on Si that is 12 Å wide, and a Si vacancy's by 0.18 eV (about 5%) in one of 11 Å. The search for forms had one round unless the method says two, and it can miss a lower one, above all in a glass. After one round, a harder search put some charge over 0.1 eV lower in r²SCAN in 18 of 70 random defects, by 0.55 eV on average (19% of those formation energies) and up to 1.3. After two, a third round did so in 8 of 50 others, by 0.47 eV on average (23% of those formation energies) and up to 1.0. A state with fewer than two unpaired electrons had our DFT code's light search for lower electronic states, and its standard one lowered none of 180 such states. In 139 defects, VASP's r²SCAN levels on the same structures differed by 0.02 eV on average (0.8% of the first layer's HSE06 gap).", "notes": ["In HSE06's charge −1 and −2 the added atom has displaced one of the stack's own, which leaves O149 as the interstitial. ", "In charge −2 it lies 1.7 Å into the orthorhombic Hf₀.₅Zr₀.₅O₂ from interface 1, orthorhombic Hf₀.₅Zr₀.₅O₂(100) under amorphous Al₂O₃.", "In HSE06 the valence band of amorphous Al₂O₃ reaches into the gap of orthorhombic Hf₀.₅Zr₀.₅O₂, to 0.32 eV, so a level or a Fermi level under that lies in that band."], "conventions": "Edges, levels and orbitals count from each functional's own valence edge of orthorhombic Hf₀.₅Zr₀.₅O₂, where that layer comes nearest to the defect. A formation energy has the Fermi level there, and exchanges atoms with O₂ molecules. Atoms keep their numbers in the clean stack. The near atoms' places count from the defect's centre, with z across the layers. Each is at its periodic image nearest that, so a bond may cross the cell's edge. An IAO charge is an atom's charge in our DFT code's intrinsic atomic orbitals. A distortion includes any shift of whole layers against each other, which so small a cell can exaggerate.", "band_edges_eV": {"HSE06": {"orthorhombic Hf₀.₅Zr₀.₅O₂": {"valence": 0.0, "conduction": 5.57}, "amorphous Al₂O₃": {"valence": 0.32, "conduction": 5.76}}, "HISS": {"orthorhombic Hf₀.₅Zr₀.₅O₂": {"valence": 0.0, "conduction": 6.44}, "amorphous Al₂O₃": {"valence": 0.32, "conduction": 6.83}}, "TASK": {"orthorhombic Hf₀.₅Zr₀.₅O₂": {"valence": 0.0, "conduction": 5.2}, "amorphous Al₂O₃": {"valence": 0.42, "conduction": 6.54}}, "r²SCAN": {"orthorhombic Hf₀.₅Zr₀.₅O₂": {"valence": 0.0, "conduction": 4.45}, "amorphous Al₂O₃": {"valence": 0.41, "conduction": 4.78}}, "G₀W₀ from HSE06, in the bulk crystal, on HSE06's scale, with no like correction to the defect's levels": {"known_error": "G₀W₀'s edges aren't shown to be better than the hybrids'. It has no vertex terms or vibrations, its gap of Si is 1.41 eV, or 26% over the 1.12 measured at room temperature, and a start from r²SCAN made seven crystals' gaps 6 to 15% narrower.", "orthorhombic Hf₀.₅Zr₀.₅O₂": {"valence": -0.77, "conduction": 5.62}}}, "lowest held charges as the Fermi level rises through the gap of orthorhombic Hf₀.₅Zr₀.₅O₂": {"HSE06": ["0", "−2"], "HISS": ["0", "−2"], "TASK": ["0", "−2"], "r²SCAN": ["0", "−2"]}, "charge_transition_levels": [{"charges": "0/−1", "eV": {"HSE06": 3.05, "HISS": 3.64, "TASK": 1.83, "r²SCAN": 1.92}, "against orthorhombic Hf₀.₅Zr₀.₅O₂": {"in the gap": ["HSE06", "HISS", "TASK", "r²SCAN"]}, "in_HSE06": {"both_charges_can_be_the_lowest": false, "mass_weighted_distortion_angstrom_root_u": 11.2, "note": "The two charges differ in their bonds, so the distortion and any relaxation energy include that rebonding, which may have a barrier.", "from the edges of orthorhombic Hf₀.₅Zr₀.₅O₂, eV": {"over_valence": 3.05, "under_conduction": 2.52}, "from the edges of amorphous Al₂O₃, eV": {"over_valence": 2.73, "under_conduction": 2.71}, "eV in a cell of twice the area": 3.01}}, {"charges": "0/−2", "eV": {"HSE06": 2.53, "HISS": 3.15, "TASK": 1.58, "r²SCAN": 1.61}, "against orthorhombic Hf₀.₅Zr₀.₅O₂": {"in the gap": ["HSE06", "HISS", "TASK", "r²SCAN"]}, "in_HSE06": {"both_charges_can_be_the_lowest": true, "mass_weighted_distortion_angstrom_root_u": 15.1, "note": "The two charges differ in their bonds, so the distortion and any relaxation energy include that rebonding, which may have a barrier.", "from the edges of orthorhombic Hf₀.₅Zr₀.₅O₂, eV": {"over_valence": 2.53, "under_conduction": 3.04}, "from the edges of amorphous Al₂O₃, eV": {"over_valence": 2.21, "under_conduction": 3.23}, "eV in a cell of twice the area": 2.53}}, {"charges": "−1/−2", "eV": {"HSE06": 2.0, "HISS": 2.65, "TASK": 1.33, "r²SCAN": 1.29}, "against orthorhombic Hf₀.₅Zr₀.₅O₂": {"in the gap": ["HSE06", "HISS", "TASK", "r²SCAN"]}, "in_HSE06": {"both_charges_can_be_the_lowest": false, "mass_weighted_distortion_angstrom_root_u": 8.0, "note": "The two charges differ in their bonds, so the distortion and any relaxation energy include that rebonding, which may have a barrier.", "from the edges of orthorhombic Hf₀.₅Zr₀.₅O₂, eV": {"over_valence": 2.0, "under_conduction": 3.56}, "from the edges of amorphous Al₂O₃, eV": {"over_valence": 1.68, "under_conduction": 3.75}, "at the fixed atoms of charge −1": {"vertical_level_eV": 3.78, "relaxation_energy_eV": 1.77}, "at the fixed atoms of charge −2": {"vertical_level_eV": 0.42, "relaxation_energy_eV": 1.59}, "eV in a cell of twice the area": 2.06}}], "U = E(q+1) + E(q−1) − 2E(q), in eV, by q": {"−1": {"HSE06": -1.05, "HISS": -0.99, "TASK": -0.5, "r²SCAN": -0.63}}, "charge_states": [{"charge": "0", "formation_energy_eV": {"HSE06": 1.11, "HISS": 1.01, "r²SCAN": 1.08}, "in_HSE06": {"net_spin_moment_mu_B": 0, "atoms": [{"atom": "O286", "bonds_angstrom": {"O149": 1.394, "Hf49": 2.033, "Zr42": 2.092}, "bond_angles_degrees": [104.9, 121.3, 133.7], "iao_charge": -0.35}, {"atom": "Hf49", "bonds_angstrom": {"O125": 2.013, "O286": 2.033, "O115": 2.044, "O141": 2.094, "O139": 2.122, "O265": 2.371, "O107": 2.539}, "iao_charge": 1.59, "iao_charge_in_the_clean_stack": 1.6}, {"atom": "O149", "bonds_angstrom": {"O286": 1.394, "Al161": 1.891, "Al157": 2.045, "Al180": 2.243}, "bond_angles_degrees": [88.5, 90.4, 103.8, 114.6, 115.7, 136.9], "iao_charge": -0.41, "iao_charge_in_the_clean_stack": -0.81}], "new_bonds_angstrom": {"Zr42–O286": 2.09, "Hf49–O286": 2.03, "O149–Al157": 2.04, "O149–O286": 1.39}, "broken_bonds_angstrom": {"Hf49–O149": 3.0}, "largest_move_of_a_host_atom_angstrom": {"within 5 Å": 0.77, "beyond": 0.15}, "included_correction_for_periodic_images_eV": 0.0, "near_atoms_angstrom": {"O286": [0.0, 0.0, 0.0], "O149": [0.47, -0.21, 1.3], "Hf49": [-1.87, -0.58, -0.56], "Zr42": [1.62, 0.85, -1.02], "O107": [-0.21, 0.26, -2.29], "O141": [-2.13, 0.21, 1.36], "O131": [1.2, 2.17, 0.58], "O130": [1.83, -1.17, -1.61], "O265": [-1.15, -2.36, 0.85], "Al161": [-0.88, -0.26, 2.62], "Al180": [0.62, -2.44, 1.45], "Al157": [1.32, 1.41, 2.21], "O115": [-1.47, -2.04, -1.94], "O253": [2.37, -1.93, 1.31], "O114": [0.81, 2.64, -1.92], "O125": [-2.94, 0.87, -1.44], "O137": [0.9, -3.27, -0.2], "O139": [-3.55, -1.62, 0.22]}}, "change of HSE06's formation energy in a cell of twice the area, eV": 0.02, "higher_forms_without_the_electronic_search": {"r²SCAN": [{"eV_higher": 0.26, "net_spin_moment_mu_B": 0, "new_bonds_angstrom": {"Hf48–O286": 2.15, "O131–O286": 1.51, "Al157–O286": 1.96}, "broken_bonds_angstrom": {"Hf48–O131": 2.85}}, {"eV_higher": 0.35, "net_spin_moment_mu_B": 0, "new_bonds_angstrom": {"Zr42–O286": 2.19, "O149–O286": 1.47, "Al155–O265": 1.93, "Al157–O286": 2.26, "Al161–O286": 2.14}, "broken_bonds_angstrom": {"Zr42–O149": 3.05, "Hf49–O265": 3.51}}, {"eV_higher": 0.5, "net_spin_moment_mu_B": 0, "new_bonds_angstrom": {"Al157–O286": 1.78, "Al161–O286": 1.82, "O271–O286": 1.49}, "broken_bonds_angstrom": {"Al161–O271": 2.66}}, {"eV_higher": 1.25, "net_spin_moment_mu_B": 2, "new_bonds_angstrom": {"Zr42–O286": 2.22, "Zr44–O149": 2.3, "Zr45–O125": 2.75, "Hf49–O286": 2.23, "Al161–O286": 2.08, "Al180–O286": 1.95}, "broken_bonds_angstrom": {"O149–Al161": 3.56, "O149–Al180": 4.49}}]}}, {"charge": "−1", "formation_energy_eV": {"HSE06": 4.16, "HISS": 4.65, "r²SCAN": 3.0}, "in_HSE06": {"net_spin_moment_mu_B": 1, "atoms": [{"atom": "O286", "bonds_angstrom": {"Al180": 2.011, "Al161": 2.07, "Hf49": 2.196, "Zr42": 2.259}, "bond_angles_degrees": [84.9, 90.6, 97.8, 105.3, 126.2, 143.3], "iao_charge": -0.83}, {"atom": "O149", "bonds_angstrom": {"Hf49": 2.14, "Zr44": 2.301, "Zr42": 2.553}, "bond_angles_degrees": [91.0, 103.1, 161.2], "iao_charge": -0.48, "iao_charge_in_the_clean_stack": -0.81}, {"atom": "Al161", "bonds_angstrom": {"O271": 1.805, "O238": 1.809, "O141": 1.809, "O211": 1.83, "O286": 2.07}, "iao_charge": 1.3, "iao_charge_in_the_clean_stack": 1.31}, {"atom": "Al180", "bonds_angstrom": {"O211": 1.8, "O253": 1.829, "O137": 1.847, "O265": 1.889, "O237": 1.989, "O286": 2.011}, "iao_charge": 1.19, "iao_charge_in_the_clean_stack": 1.2}], "new_bonds_angstrom": {"Zr42–O286": 2.26, "Zr44–O149": 2.3, "Hf49–O286": 2.2, "Al161–O286": 2.07, "Al180–O286": 2.01}, "broken_bonds_angstrom": {"O149–Al161": 3.55, "O149–Al180": 4.55}, "largest_move_of_a_host_atom_angstrom": {"within 5 Å": 2.54, "beyond": 0.16}, "hirshfeld_spins": {"O149": 0.75}, "hyperfine_couplings_MHz": [{"atom": "O149", "isotope": "O-17", "isotropic": -49.7, "principal_values": [-305.5, 77.5, 78.9]}, {"atom": "O107", "isotope": "O-17", "isotropic": -60.3, "principal_values": [-100.6, -40.2, -40.0]}, {"atom": "O138", "isotope": "O-17", "isotropic": -29.8, "principal_values": [-56.2, -16.6, -16.5]}, {"atom": "Hf38", "isotope": "Hf-177", "isotropic": 16.3, "principal_values": [14.1, 14.3, 20.6]}], "localised_orbitals": [{"eV": 3.55, "spin": "down", "filling": 0.0, "share_on_the_near_atoms": 0.83, "largest_shares": {"O149": 0.67, "O107": 0.11}}], "included_correction_for_periodic_images_eV": 0.04, "near_atoms_angstrom": {"O286": [0.22, -0.39, 0.66], "Hf49": [-1.67, -0.54, -0.45], "Zr42": [1.39, 0.76, -0.89], "O149": [-1.04, 1.49, -0.68], "O107": [-0.24, 0.17, -2.23], "O131": [1.16, 2.16, 0.65], "Al161": [-0.82, -0.2, 2.44], "O141": [-2.19, 0.3, 1.37], "O130": [1.76, -1.21, -1.58], "Al180": [0.6, -2.26, 1.3], "O265": [-1.23, -2.41, 0.87], "Al157": [1.42, 1.53, 2.26], "O115": [-1.51, -2.05, -1.91], "O253": [2.39, -1.87, 1.27], "O211": [0.24, -1.6, 2.93], "O114": [0.85, 2.63, -1.92], "O137": [0.87, -3.25, -0.24], "O271": [0.03, 1.19, 3.23], "O125": [-3.22, 0.58, -1.4], "Zr44": [-3.02, 2.61, -1.05], "O238": [-1.79, -0.2, 3.97], "O237": [0.9, -4.0, 2.22]}}, "change of HSE06's formation energy in a cell of twice the area, eV": -0.02, "higher_forms_without_the_electronic_search": {"r²SCAN": [{"eV_higher": 0.32, "net_spin_moment_mu_B": 1, "new_bonds_angstrom": {"Zr42–O286": 2.14, "Hf46–O286": 2.34, "Hf47–O227": 2.74, "Al157–O286": 1.91, "Al165–O286": 2.25}, "broken_bonds_angstrom": {"Hf46–O102": 3.14}}, {"eV_higher": 0.36, "net_spin_moment_mu_B": 1, "new_bonds_angstrom": {"Zr42–O286": 2.34, "O131–Al165": 1.99, "Al157–O286": 1.93, "Al161–O286": 1.95}, "broken_bonds_angstrom": {"O149–Al161": 3.06, "O149–Al180": 4.12}}, {"eV_higher": 0.4, "net_spin_moment_mu_B": 1, "new_bonds_angstrom": {"Zr33–O149": 2.35, "Zr42–O286": 2.35, "Zr44–O149": 2.06, "Zr45–O125": 2.5, "Hf49–O286": 2.17, "Al155–O265": 2.0, "Al161–O286": 2.05, "Al180–O286": 1.95}, "broken_bonds_angstrom": {"Zr42–O149": 2.87, "Hf49–O265": 3.3, "O149–Al161": 3.94, "O149–Al180": 4.9}}, {"eV_higher": 0.44, "net_spin_moment_mu_B": 1, "new_bonds_angstrom": {"Zr33–O149": 2.37, "Zr42–O286": 2.22, "Zr44–O149": 2.06, "Zr45–O125": 2.46, "Hf49–O286": 2.24, "Al161–O286": 2.07, "Al180–O286": 1.98}, "broken_bonds_angstrom": {"O149–Al161": 3.91, "O149–Al180": 4.74}}]}}, {"charge": "−2", "formation_energy_eV": {"HSE06": 6.16, "HISS": 7.3, "r²SCAN": 4.29}, "in_HSE06": {"net_spin_moment_mu_B": 0, "atoms": [{"atom": "O286", "bonds_angstrom": {"Al180": 1.999, "Al161": 2.019, "Hf49": 2.144, "Zr42": 2.437}, "bond_angles_degrees": [87.6, 94.7, 97.9, 119.6, 124.0, 135.1], "iao_charge": -0.85}, {"atom": "Zr42", "bonds_angstrom": {"O131": 2.101, "O130": 2.104, "O94": 2.112, "O227": 2.145, "O107": 2.157, "O114": 2.224, "O286": 2.437}, "iao_charge": 1.66, "iao_charge_in_the_clean_stack": 1.64}, {"atom": "O149", "bonds_angstrom": {"Hf49": 1.989, "Zr44": 2.047, "Zr33": 2.344}, "bond_angles_degrees": [103.3, 109.4, 112.4], "iao_charge": -0.75, "iao_charge_in_the_clean_stack": -0.81}, {"atom": "Hf49", "bonds_angstrom": {"O149": 1.989, "O141": 2.098, "O115": 2.108, "O125": 2.112, "O286": 2.144, "O107": 2.353, "O139": 2.372}, "iao_charge": 1.57, "iao_charge_in_the_clean_stack": 1.6}, {"atom": "O265", "bonds_angstrom": {"Al180": 1.898, "Al188": 1.924, "Al155": 1.981, "Zr43": 2.321}, "bond_angles_degrees": [94.0, 95.4, 99.2, 100.2, 103.2, 156.6], "iao_charge": -0.87, "iao_charge_in_the_clean_stack": -0.85}, {"atom": "Al161", "bonds_angstrom": {"O141": 1.813, "O271": 1.818, "O238": 1.819, "O211": 1.837, "O286": 2.019}, "iao_charge": 1.31, "iao_charge_in_the_clean_stack": 1.31}, {"atom": "Al180", "bonds_angstrom": {"O211": 1.802, "O253": 1.836, "O137": 1.837, "O265": 1.898, "O237": 1.936, "O286": 1.999}, "iao_charge": 1.19, "iao_charge_in_the_clean_stack": 1.2}], "new_bonds_angstrom": {"Zr33–O149": 2.34, "Zr42–O286": 2.44, "Zr44–O149": 2.05, "Zr45–O125": 2.55, "Hf49–O286": 2.14, "Al155–O265": 1.98, "Al161–O286": 2.02, "Al180–O286": 2.0}, "broken_bonds_angstrom": {"Zr42–O149": 2.93, "Hf49–O265": 3.37, "O149–Al161": 3.95, "O149–Al180": 4.98}, "largest_move_of_a_host_atom_angstrom": {"within 5 Å": 2.95, "beyond": 0.3}, "included_correction_for_periodic_images_eV": 0.21, "near_atoms_angstrom": {"O286": [0.06, -0.55, 0.58], "Hf49": [-1.69, -0.32, -0.64], "Zr42": [1.51, 0.7, -0.92], "O107": [-0.03, 0.04, -2.27], "O149": [-1.28, 1.56, -1.14], "O131": [1.04, 2.03, 0.64], "Al161": [-0.79, -0.19, 2.37], "O141": [-2.16, 0.33, 1.3], "Al180": [0.69, -2.3, 1.32], "O130": [1.94, -1.23, -1.63], "Al157": [1.45, 1.54, 2.26], "O115": [-1.47, -2.06, -1.82], "O253": [2.44, -1.76, 1.2], "O211": [0.35, -1.52, 2.92], "O114": [0.89, 2.61, -1.88], "O137": [0.91, -3.21, -0.25], "O271": [0.04, 1.19, 3.2], "O265": [-1.07, -3.02, 1.3], "O227": [3.41, 0.63, 0.08], "O125": [-3.49, 0.57, -1.29], "O139": [-3.46, -1.61, 0.28], "Zr33": [-0.61, 1.76, -3.38], "O94": [2.72, 1.06, -2.62], "Zr43": [-0.91, -3.9, -0.84], "Zr44": [-3.0, 2.67, -1.06], "O238": [-1.75, -0.23, 3.92], "Al188": [-2.98, -3.02, 1.52], "O237": [1.07, -3.94, 2.28], "Al155": [-0.61, -4.55, 2.46]}}, "change of HSE06's formation energy in a cell of twice the area, eV": 0.03, "higher_forms_without_the_electronic_search": {"HSE06": [{"eV_higher": 0.07, "net_spin_moment_mu_B": 0, "new_bonds_angstrom": {"Zr33–O149": 2.34, "Zr42–O286": 2.26, "Zr44–O149": 2.04, "Zr45–O125": 2.49, "Hf49–O286": 2.21, "Al161–O286": 2.06, "Al180–O286": 2.03}, "broken_bonds_angstrom": {"Zr42–O149": 2.9, "O149–Al161": 3.94, "O149–Al180": 4.84}}], "r²SCAN": [{"eV_higher": 0.07, "net_spin_moment_mu_B": 0, "new_bonds_angstrom": {"Zr31–O130": 2.61, "Zr33–O149": 2.35, "Zr42–O286": 2.25, "Zr44–O149": 2.04, "Zr45–O125": 2.48, "Hf49–O286": 2.22, "Al161–O286": 2.06, "Al180–O286": 2.03}, "broken_bonds_angstrom": {"Zr42–O149": 2.89, "O149–Al161": 3.92, "O149–Al180": 4.82}}, {"eV_higher": 0.15, "net_spin_moment_mu_B": 0, "new_bonds_angstrom": {"Zr42–O286": 2.3, "Zr44–O149": 2.14, "Hf48–O149": 2.22, "Hf49–O286": 2.29, "O131–Al165": 2.08, "Al157–O286": 2.15, "Al161–O286": 2.03}, "broken_bonds_angstrom": {"Zr42–O149": 2.9, "Hf48–O108": 3.16, "O149–Al161": 3.62, "O149–Al180": 4.98}}]}}], "agreement_of_the_functionals": {"formation_energies_of_one_sign": "3 of 3"}, "run_times": ["r²SCAN relaxation in our DFT code (285 atoms): 179 s on 16 vCPUs (AMD EPYC).", "search of the defect's forms with the learned potential PET-MAD, 2 runs (286 atoms): 501 to 770 s each on 16 vCPUs (AMD EPYC, Intel Xeon).", "r²SCAN single point with a search for lower states in our DFT code (285 atoms): 318 s on 16 vCPUs (AMD EPYC).", "r²SCAN rough single points on the proposed forms in our DFT code, 8 runs (286 atoms): 196 to 274 s each on 16 vCPUs (AMD EPYC 9755, Intel Xeon 6975P-C).", "r²SCAN relaxation in our DFT code, 21 runs (285 to 286 atoms): 12 to 28 s each on one H100.", "relaxations with a learned potential, and not DFT, 6 runs (286 atoms): 11 to 22 s each on one shared H100.", "r²SCAN single point with a search for lower states in our DFT code, 3 runs (286 atoms): 16 to 17 s each on one H100.", "HSE06 relaxation in our DFT code (285 atoms): 685 s on 16 vCPUs (AMD EPYC).", "HSE06 single point with a search for lower states in our DFT code (285 atoms): 51 s on one H200.", "HSE06 relaxation in our DFT code, 9 runs (286 to 571 atoms): 20 to 130 s each on one H100.", "HSE06 single point with a search for lower states in our DFT code, 6 runs (286 atoms): 53 to 117 s each on one H100.", "HISS single point with a search for lower states in our DFT code, 3 runs (286 atoms): 70 to 74 s each on one H100.", "HISS single point with a search for lower states in our DFT code (285 atoms): 72 s on one H200.", "TASK single point with a search for lower states in our DFT code, 3 runs (286 atoms): 17 to 18 s each on one H100.", "TASK single point with a search for lower states in our DFT code (285 atoms): 287 s on 16 vCPUs (AMD EPYC)."]}